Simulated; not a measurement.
{"formula": "CsKSiSe2S", "space_group": "C2/m", "property": "refractive index and optical absorption", "method": {"name": "r²SCAN+rVV10 by independent particles, moved to HSE06's gap, without excitons, local fields, phonons or spin–orbit coupling", "program": "dft", "known_error": "In our tests on 54 crystals with direct gaps over 1.2 eV, it missed the refractive index measured below the gap by 3% on average, while Abbe numbers were about a quarter too high, and absorption near the edge was often only half the measured."}, "notes": ["The onsets share the error of HSE06's gap. In our tests on 150 semiconductors to which it gave 1 to 4 eV, HSE06 missed the measured gap by 0.3 eV on average, and was up to about 1 eV too narrow in ionic ones.", "Coordinates of k are in the reciprocal axes of the conventional cell.", "The remaining notes are on the crystal's structure and ground state.", "The gap in r²SCAN+rVV10 is typically 20 to 30% too narrow, by our tests."], "values": {"refractive_index_at_long_wavelengths": 1.98, "electronic_permittivity": 3.92, "refractive_index_at_589_nm": 2.05, "refractive_index_at_589_nm_by_polarisation": {"along b": 1.94, "at 62° from c": 2.08, "at 23° from a": 2.11}, "birefringence_at_long_wavelengths": 0.14, "birefringence_at_589_nm": 0.172, "abbe_number": 20, "onset_of_direct_absorption_at_1_per_μm_eV": 3.82, "onset_above_band_gap_eV": 0.38, "onset_of_direct_absorption_at_10_per_μm_eV": 4.33, "direct_absorption_at_589_nm_per_μm": 0, "efficiency_of_an_ideal_solar_cell_0.5_μm_thick_by_direct_absorption_percent": 0.3}, "structure": {"cell": {"a": 13.855, "b": 7.023, "c": 10.105, "beta": 128.55}, "sites": [["Cs", "4i", 0.2089, 0, 0.8228], ["K", "4i", 0.4184, 0, 0.6426], ["Si", "4i", 0.1168, 0, 0.18], ["Se", "4i", 0.1153, 0, 0.3977], ["Se", "4i", 0.3032, 0, 0.2476], ["S", "4g", 0, 0.2306, 0]], "relaxed_in": "r²SCAN+rVV10", "starting_structure": "a calculated one from the Open Quantum Materials Database"}, "ground_state": {"method": "r²SCAN+rVV10", "program": "dft", "energy_above_hull_meV_per_atom": 5, "magnetic_order": "none"}, "notes_on_the_results": {"notes": ["Every transition is moved up by 0.63 eV, which makes the least direct gap 3.48 eV, as in HSE06. The band gap in HSE06 is 3.44 eV, and without phonons nothing is absorbed between the two.", "The transition across r²SCAN+rVV10's least direct gap, at the zone-boundary point k = (1, 0, −0.5), is forbidden or nearly so: its Kane energy 2|p|²/m is under 0.01 eV. The first transition at that point whose mean Kane energy is 1 eV or more lies 0.82 eV higher.", "Direct absorption that is under 1 per μm, but can still matter in a thick piece, begins at the least direct gap of 3.48 eV.", "Some polarisation reaches 1 per μm at 3.74 eV, and at 4.08 eV all of them do, a spread of 0.33 eV. The first polarisation lies at 50° from c and the last along b, 90° apart. In between, the strongest absorption falls back to 1.9 per μm, at 3.89 eV.", "Up to 10 eV, the mean ε₂, smoothed by 0.1 eV, has peaks of 2.7 at 4.8 eV and 7.5 at 8.0 eV.", "The remaining notes are on the crystal's structure and ground state.", "The crystal's relaxation began in space group P-1 with 12 atoms in the primitive cell, and ended within 0.03 Å of the higher symmetry of space group C2/m."]}, "run_times": {"this_property": ["HSE06 single point with band energies (12 atoms, 36 k-points, bands at 7 k-points): 31 s on 32 vCPUs (Intel Xeon).", "r²SCAN+rVV10 single point with independent-particle optics (12 atoms, 48 k-points, 127 bands, k·p interpolation between the k-points): 42 s on 16 vCPUs (Intel Xeon).", "r²SCAN+rVV10 single point with independent-particle optics (12 atoms, 48 k-points, 1 k-point for the optics, 28 empty bands): 16 s on 16 vCPUs (Intel Xeon).", "Together these used 32 vCPU-minutes."]}}